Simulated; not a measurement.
{"property": "adsorption energy", "adsorbate": "MeOH", "adsorbate_name": "methanol", "adsorbate_formula": "CH4O", "surface": "bare amorphous Al₂O₃", "series": ["Adsorption of water and the alcohols, ROH, on bare amorphous Al₂O₃, changing the group R", "Adsorption of MeOH on bare Al₂O₃, changing its form and face", "Adsorption of MeOH on amorphous Al₂O₃, changing how the surface is ended"], "definition": "The energy of the slab with one adsorbate, less those of the relaxed clean slab and the free adsorbate, so that a negative one means binding. It has no zero-point, thermal or spin–orbit term.", "method": "Plane-wave PAW DFT, with a dipole correction and Gaussian smearing of 0.01 eV, extrapolated to none. r²SCAN+rVV10 relaxed the slabs at a cutoff of 570 eV with the Γ point. rev-vdW-DF2, RPBE-D3, HSE06-D3 and ωB97M-V are self-consistent single points on those structures, at 510 eV (570 for ωB97M-V). D3 is the dftd3 library's, with zero damping for RPBE and Becke–Johnson damping for HSE06. The free adsorbate is in a box, at Γ. The DFT code's cutoffs are the middle of a smooth edge, and its single points have its search for lower electronic states. The slab's runs have no spin, and that with the adsorbate was tested for a magnetic state.", "slab": "The slab was cut from a glass that the learned potential PET-MAD-S 1.6 quenched from the melt, and that r²SCAN+rVV10 relaxed to zero stress. Its lower part is held, and carries three split water molecules. That potential placed the water, and annealed the slab, and r²SCAN+rVV10 then chose among several forms. Its cell has 36 Al, 57 O and 6 H, and one adsorbate on one side, which is 0.90 per nm².", "search": "The learned potential PET-MAD with D3 proposed poses from 80 starts and 48 further moves, and a second search proposed other sites for a product. DFT took a few steps in 12 trials, and went on to relax 5. The search was for the whole molecule, and didn't look for its reactions, whose products may lie much lower. Starts were put in contact, so a barrier may lie between the gas and a structure here.", "known_errors": "Against 25 measured energies of small molecules on bare MgO, TiO₂ and ZnO, r²SCAN+rVV10 passed our check. It missed them by 0.12 eV on average (20% of their mean), always binding too strongly, and changes between like cases by 0.08 eV (23%). The other methods' errors in the energies were 9% in rev-vdW-DF2, 17% in RPBE-D3, 24% in HSE06-D3 and 19% in ωB97M-V. None of those faces was a glass, so this case counts as unchecked. In 76 adsorptions of molecules on silicon and, less often, its oxide and nitride, mostly weak ones, the mean differences from our values corrected to CCSD(T) were 8% (0.05 eV) for r²SCAN+rVV10, 10% for rev-vdW-DF2, 12% for ωB97M-V, 15% for RPBE-D3 and 17% for HSE06-D3. In 70 random cases, two searches that were at least as thorough as this one differed by over 0.05 eV in five (by up to 1.2 eV, or about 50%), and in a sixth only one of them found a minimum with the molecule whole. So a lower structure is missed in a few per cent or more. In 25 cases, 1.3 to 2 times the area moved the energy by 0.02 eV on average (1%), and 0.19 at most. In 27 cases on nine crystalline faces, a slab half as thick again moved it by 0.01 eV on average (1%) and 0.08 at most, but on rutile TiO₂(110) the thickness moved it by up to 0.3 eV (12%). ", "notes": ["This is one patch of 1.1 nm² of one glass, whose sites differ from each other and from other patches'."], "adsorption_energy_eV": {"r²SCAN+rVV10": -1.51, "rev-vdW-DF2": -1.35, "RPBE-D3": -1.23, "HSE06-D3": -1.42, "ωB97M-V": -1.5}, "agreement": "The 5 functionals agree on the sign. They span 0.28 eV, or 19% of r²SCAN+rVV10's value.", "lower_product_from_another_start": {"about": "So in r²SCAN+rVV10 the whole adsorbate is at best metastable. The barrier to this wasn't calculated and may be high, and other products may lie lower.", "binding": "It is split into CH3O (bonded to the surface's Al) and H (bonded to the surface's O). Within the adsorbate 1 O–H bond opened. Within the slab 1 Al–O bond opened and 1 Al–O bond formed.", "energy_from_the_same_zero_eV": {"r²SCAN+rVV10": -2.21, "rev-vdW-DF2": -2.05, "RPBE-D3": -1.87, "HSE06-D3": -2.15, "ωB97M-V": -2.13}}, "log10_of_the_desorption_rate_per_s": {"about": "Only an estimate, which takes the binding energy for the barrier. Its prefactor of 1e15 per second is assumed, and could be off by two or three powers of ten. Each 0.1 eV of error in the energy is about another, and r²SCAN+rVV10 mostly binds too strongly, so the true rate is probably higher, and may lie outside the range. A reaction may come first.", "150 °C": {"r²SCAN+rVV10": -3, "range_over_the_functionals": [-3, 0]}, "300 °C": {"r²SCAN+rVV10": 2, "range_over_the_functionals": [2, 4]}}, "in_r²SCAN+rVV10": {"geometry": {"about": "A bond here is a distance within 0.4 Å of the sum of two covalent radii, or 0.3 Å with H.", "binding": "Its O is bonded to 1 Al of the surface. Within the slab 1 Al–O bond formed.", "bonds_to_the_surface": {"adsorbate O (which had bonds to 1 C and 1 H) to surface Al (which had bonds to 4 O)": {"ang": [1.93], "bond_index_ICOBI": [0.38]}}, "height_of_its_lowest_O_over_the_outermost_O_ang": 0.31, "its_most_changed_bonds_free_and_adsorbed_ang": {"C–O": [[1.42, 1.447]], "O–H": [[0.96, 0.97]], "C–H": [[1.095, 1.086], [1.095, 1.089], [1.088, 1.089]]}, "angles_free_and_adsorbed_deg": {"at its bonded O": [[108.1], [112.5]]}, "largest_move_in_the_slab_but_for_H_ang": {"O": 0.56}, "shortest_distance_to_its_periodic_images_ang": 7.93}, "parts_of_the_energy_eV": {"straining_the_slab": 0.39, "straining_the_adsorbate": 0.05, "joining_the_two_in_those_shapes": -1.95}, "rVV10's_term_within_the_whole_eV": -0.19, "bader_charges_e": {"net_on_the_adsorbate's_atoms": 0.0, "at_its_closest_bonds_before_and_after": {"adsorbate O (which had bonds to 1 C and 1 H)": [-1.11, -1.27], "surface Al (which had bonds to 4 O)": [2.56, 2.59]}}, "dipole_of_the_free_adsorbate_debye": 1.6, "shift_of_the_vacuum_level_on_adsorption_eV": -0.95, "vibrations": {"about": "Harmonic and unscaled. The slab is fixed but for atoms bonded to the adsorbate (unless 6.5 or more times as heavy as their partner), so some modes are partly the slab's. The zero-point change is with all of it fixed. The adsorbed list has only modes with over 12% of their kinetic energy on the adsorbate. Modes against the surface are rough, and those under 100 cm⁻¹ aren't listed.", "free_per_cm": [3829, 3113, 3035, 2982, 1507, 1494, 1472, 1373, 1172, 1082, 1041, 301], "adsorbed_per_cm": [3680, 3171, 3136, 3048, 1507, 1490, 1462, 1376, 1175, 1121, 1007, 520, 490, 323, 232, 175, 128, 119], "change_of_zero_point_energy_on_adsorption_eV": 0.08}, "other_relaxed_structures": [{"binding": "Its O is bonded to 1 Al of the surface.", "closest_bonds": ["adsorbate O (which had bonds to 1 C and 1 H) to surface Al (which had bonds to 3 O), 1.91 Å"], "energy_from_the_same_zero_eV": -1.48}], "structure": {"about": "In Å, from the slab's nearest atom, with z along the outward normal.", "cell_ang": [[10.363, 0.0, 0.0], [-0.074, 10.699, 0.0], [0.0, 0.0, 27.0]], "adsorbate": ["C -1.74 -1.37 2.25", "O -1.28 -0.28 1.42", "H -1.16 -2.24 1.96", "H -1.54 -1.12 3.29", "H -2.80 -1.54 2.08", "H -1.75 0.55 1.60"], "nearest_atoms_of_the_slab": ["Al 0.00 0.00 0.00", "O -2.63 2.02 -0.01", "O 0.00 1.69 0.40", "O 0.40 -1.73 -0.15", "O -3.75 -0.81 -0.40", "O -2.25 -3.37 -0.38", "Al -2.82 0.62 -1.09", "O -1.16 0.11 -1.50", "Al -0.73 -2.70 -0.97", "Al -3.83 -2.58 -0.61", "Al -0.96 3.17 0.15", "O -5.05 -3.49 0.14", "O 1.64 0.31 -0.76"]}}, "orbital_levels_from_the_vacuum_eV": {"about": "A thin slab's edges differ from a thick crystal's, and may be those of either face. An empty level within 1.2 eV of the vacuum is left out.", "r²SCAN+rVV10": {"clean_slab_over_the_whole_zone": {"highest_filled": -7.2, "lowest_empty": -2.87}, "free_adsorbate": {"highest_filled": -6.6}, "with_the_adsorbate_on_the_mesh": {"highest_filled": -6.37, "lowest_empty": -1.92, "shares_of_those_on_the_adsorbate": [0.0, 0.04]}}, "HSE06": {"clean_slab_over_the_whole_zone": {"highest_filled": -8.03, "lowest_empty": -2.64}, "free_adsorbate": {"highest_filled": -7.58}, "with_the_adsorbate_on_the_mesh": {"highest_filled": -7.18, "lowest_empty": -1.69, "shares_of_those_on_the_adsorbate": [0.0, 0.05]}}}, "runs_below": "They are those on the slab with its adsorbate, and any that ran out of memory. The references' had like inputs, and are left out with their warnings. The first steps were stopped after six on purpose, which the DFT code can call a failure.", "run_times": ["search for poses with the learned potential PET-MAD-S 1.6.0 and D3 (105 atoms): 1,229 s on 16 vCPUs (AMD EPYC).", "r²SCAN+rVV10 first steps from several poses in the DFT code, 4 runs (105 atoms): 94 to 497 s each on 8 vCPUs (AMD EPYC, Intel Xeon).", "r²SCAN+rVV10 relaxation, 5 runs (105 atoms): 21 to 350 s each on 8 vCPUs (AMD EPYC, Intel Xeon).", "relaxations with a learned potential, and not DFT (105 atoms): 30 s on one shared H100.", "r²SCAN+rVV10 forces at displaced structures, for vibrations, in the DFT code (105 atoms): 2,223 s on 8 vCPUs (Intel Xeon).", "r²SCAN+rVV10 single point, 3 runs (105 atoms): 60 to 468 s each on 8 vCPUs (AMD EPYC, Intel Xeon).", "rev-vdW-DF2 and RPBE single points, 2 runs (105 atoms): 20 to 38 s each on 8 vCPUs (AMD EPYC).", "HSE06 single point, 2 runs (105 atoms): 357 to 362 s each on 8 vCPUs (Intel Xeon).", "ωB97M-V single point, 2 runs (105 atoms): 360 to 766 s each on 8 vCPUs (AMD EPYC, Intel Xeon)."]}